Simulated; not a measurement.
{"formula": "In3GaO6", "space_group": "Cmc2_1", "property": "spontaneous polarisation and its reversal", "method": {"name": "r²SCAN, by the Berry phase along a path from a relaxed non-polar structure, at 0 K", "program": "The DFT code, with our own scripts for that structure, the path, the branch and the barrier", "known_error": "In our tests on 22 ferroelectric phases, the polarisation at 0 K was typically 28% from the one measured at finite temperature and usually too high, by half or more in all five with barriers under 5 meV per atom. At worst it was 6.6 times the measured one in SrBi₂Ta₂O₉ and 3.5 times in Sn₂P₂S₆, or 1.9 and 2.3 times other published values, which we took up only after seeing those misses. No measurement tests the barrier or the field."}, "notes": ["The polarisation by this route is the change from the reference, a non-polar structure halfway to the reversed crystal, on the one branch that the Berry phase follows over 7 points of a path from there to the crystal, which are interpolated and not relaxed. It is the charge that this route carries, and one that moves other atoms, or turns whole molecules, can give another size or the opposite sign.", "The reference was relaxed with its symmetry held, and is given with its own axes, origin and order of sites.", "The shifts of the crystal's sites run from the reference to the crystal, and are measured from the mean of the O atoms.", "The ideal field comes from the path's steepest slope of the energy against the polarisation, with the whole crystal turning over at once. Real crystals switch at far lower fields, by moving the walls between domains, if they don't break down first.", "Of six far references that were found, DFT was given only the two that a learned potential, PET-OMat, chose after relaxing each itself. No value here is the potential's.", "Beside a near reference, a far one is taken for the top of the polar well only where a firm path with a low barrier leads to it.", "The remaining notes are on the crystal's structure and ground state.", "The gap of an oxide of Zn, Cd, In or tetravalent Sn in r²SCAN is often half the real one."], "caution": "Some of these results are doubtful; see the notes after them.", "values": {"spontaneous_polarisation_μC_per_cm2": null, "switching_barrier_upper_bound_meV_per_atom": 154, "polar_well_depth_upper_bound_meV_per_atom": 70.9, "ideal_switching_field_upper_bound_MV_per_cm": 222, "polarisation_by_this_route_μC_per_cm2": 25.2, "its_components_along_the_axes_μC_per_cm2": {"c": -25.2}, "quanta_between_branches_μC_per_cm2": {"c": 34.5}, "shifts_along_the_polarisation_Å": {"In1": -0.06, "In2": 0.56, "Ga": -0.38, "O1": -0.05, "O2": -1.26, "O3": 0.05, "O4": 0.6}, "reference_band_gap_eV": 1.18, "reference_energy_above_the_crystal_meV_per_atom": 112, "reference_structure": {"space_group": "C2/c", "cell": {"a": 8.262, "b": 9.928, "c": 5.835, "beta": 93.48}, "sites": [["In", "4e", 0, 0.051, 0.25], ["In", "8f", 0.1328, 0.3851, 0.533], ["Ga", "4c", 0.25, 0.25, 0], ["O", "4e", 0, 0.4761, 0.25], ["O", "4e", 0, 0.743, 0.25], ["O", "8f", 0.1674, 0.2273, 0.2846], ["O", "8f", 0.179, 0.0413, 0.9792]]}}, "structure": {"cell": {"a": 8.538, "b": 10.866, "c": 5.226}, "sites": [["In", "4a", 0, 0.1008, 0], ["In", "8b", 0.1937, 0.3929, 0.0565], ["Ga", "4a", 0, 0.3061, 0.5945], ["O", "4a", 0, 0.2938, 0.2469], ["O", "4a", 0, 0.4512, 0.7831], ["O", "8b", 0.1588, 0.2278, 0.7785], ["O", "8b", 0.1634, 0.0256, 0.2713]], "relaxed_in": "r²SCAN", "starting_structure": "a calculated one from the Alexandria database"}, "ground_state": {"method": "r²SCAN", "program": "dft", "energy_above_hull_meV_per_atom": 83, "magnetic_order": "none"}, "notes_on_the_results": {"notes": ["The polarisation is given as this route's and not as the crystal's, since another route gives a different one, and might be the easier if the paths were relaxed.", "The path has a hump, 55% of the way from the crystal to the reference. It may be far smaller or absent on a better path, and another route could be easier. Without the hump, the barrier would be the reference's own height.", "The path has a gap at every point that was calculated.", "Another reference, in space group C2/c, lies 174 meV per atom above the crystal. Its unrelaxed path's barrier is 190 meV per atom. By that route the polarisation would be 26.6 μC/cm² along +c, since other atoms end in other places, and so more or less charge is carried across the crystal.", "Another reference, in space group P2_1/m, lies 202 meV per atom above the crystal. Its unrelaxed path's barrier is 202 meV per atom. By that route the polarisation would be 26.6 μC/cm² along +c, since other atoms end in other places, and so more or less charge is carried across the crystal.", "Another reference, in space group P-1, lies 70.9 meV per atom above the crystal, so the polar well is at most that deep. Its unrelaxed path's barrier is 288 meV per atom. By that route the polarisation would be 26.6 μC/cm² along +c, since other atoms end in other places, and so more or less charge is carried across the crystal.", "The search went on to far references, which take a large shear, or a shift of over 1.2 Å for some atom or 0.56 Å as a root mean square. Their paths' values are printed only for comparison, since a real crystal may well not switch by so long a route.", "A far one, in space group P2_1/c, lies 44.7 meV per atom above the crystal. Its unrelaxed path's barrier is 386 meV per atom, and it carries 77.0 μC/cm².", "A far one, in space group P-1, lies 210 meV per atom above the crystal. Its unrelaxed path's barrier is 404 meV per atom, and it carries 25.2 μC/cm².", "The remaining notes are on the crystal's structure and ground state.", "Another structure of this formula, one from Alexandria in space group R-3, lies 64 meV per atom below the crystal."]}, "run_times": {"this_property": ["r²SCAN relaxation, 12 runs (20 atoms): from 6 s (36 k-points, 2 steps) to 20 s (48 k-points, 12 steps) on 16 vCPUs (AMD EPYC), summing to 2.5 min.", "r²SCAN single point, 6 runs (20 atoms): from 8 s (180 k-points) to 17 s (144 k-points) on 16 vCPUs (AMD EPYC), summing to 68 s.", "r²SCAN single point with band energies, 10 runs (20 atoms): from 8 s (90 k-points, bands at 20 k-points) to 22 s (96 k-points, bands at 172 k-points) on 16 vCPUs (AMD EPYC), summing to 2.2 min.", "r²SCAN single point with band energies, 4 runs (20 atoms, 36 k-points): from 12 s (bands at 15 k-points) to 17 s (bands at 31 k-points) on 4 vCPUs (AMD EPYC), summing to 59 s.", "r²SCAN single point with Berry-phase polarisation, 44 runs (20 atoms): from 38 s (150 k-points) to 2.3 min (175 k-points) on 16 vCPUs (AMD EPYC), summing to 48 min.", "r²SCAN single point with Berry-phase polarisation, 2 runs (20 atoms): 97 s (150 k-points) and 1.7 min (175 k-points) on 4 vCPUs (AMD EPYC).", "The learned potential PET-OMat, screening of polarisation-switching paths (20 atoms, 6 paths): 50 s on 4 vCPUs (AMD EPYC).", "Together these used 15 vCPU-hours."]}}